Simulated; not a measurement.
{"formula": "Na2InSn2Cl7", "space_group": "Imm2", "property": "effective masses", "method": {"name": "r²SCAN+rVV10 without spin–orbit coupling or phonons, as the bare bands' conductivity masses, averaged over each edge's carriers at 300 K", "program": "Our DFT code and BoltzTraP2 26.3.1", "known_error": "In our tests against HSE06 with spin–orbit coupling, r²SCAN's mean masses were 8% off for the electrons of 12 semiconductors and 13% off for the holes of nine, which were mostly too light."}, "notes": ["A carrier's mass is the harmonic mean over directions.", "The distance to the next band is the least at one k-point, among the states within 0.1 eV of the edge.", "Spin–orbit coupling on its heavy atoms can change the masses markedly.", "Values are capped at 50 mₑ. A heavier mass is only rough, and the interpolation's noise can make it far too light.", "Coordinates of k are in the reciprocal axes of the conventional cell.", "The remaining notes are on the crystal's structure and ground state.", "The gap of a halide in r²SCAN+rVV10 is typically 25 to 35% too narrow, by our tests."], "values": {"electron_mass_mₑ": 0.45, "electron_masses_by_direction_mₑ": {"along a": 0.17, "along c": 1.5, "along b": 46}, "electron_density_of_states_mass_mₑ": 1.4, "effective_density_of_conduction_states_at_300_K_per_cm3": 4e+19, "conduction_bottom_at": "zone-boundary point k = (0.5, 0.5, 0.5)", "distance_to_the_next_conduction_band_eV": 0.13, "hole_mass_mₑ": 0.48, "hole_masses_by_direction_mₑ": {"along a": 0.28, "along c": 0.37, "along b": "over 50"}, "hole_density_of_states_mass_mₑ": 1.1, "effective_density_of_valence_states_at_300_K_per_cm3": 2.9e+19, "valence_top_at": "zone-boundary point k = (0.5, 0.5, 0.5)", "distance_to_the_next_valence_band_eV": 0.16}, "structure": {"cell": {"a": 5.61, "b": 22.382, "c": 5.658}, "sites": [["Na", "4d", 0, 0.2436, 0], ["In", "2a", 0, 0, 0.3796], ["Sn", "4d", 0, 0.3797, 0.5129], ["Cl", "2b", 0, 0.5, 0.6512], ["Cl", "4d", 0, 0.1149, 0.0402], ["Cl", "4d", 0, 0.2552, 0.4981], ["Cl", "4d", 0, 0.3661, 0.9598]], "relaxed_in": "r²SCAN+rVV10", "starting_structure": "a calculated one from the Alexandria database"}, "ground_state": {"method": "r²SCAN+rVV10", "program": "our DFT code", "energy_above_hull_meV_per_atom": 78, "magnetic_order": "none"}, "repeats": [{"of": "a calculation of effective masses", "report": ["Carrier masses, on the structure that our DFT code relaxed, by BoltzTraP2 on VASP's bands in r²SCAN+rVV10 without spin–orbit coupling, whose gap is 2.29 eV. They are averaged over the carriers in all of a band edge's valleys at 300 K, with one relaxation time. Below, k is in the reciprocal axes of the conventional cell.", "Electrons, whose edge lies at the zone-boundary point k = (0.5, 0.5, 0.5): 0.17 mₑ along a, 1.47 along c and 45.7 along b, with a harmonic mean of 0.45. Their density-of-states mass, with all bands and valleys, is 1.36 mₑ. At the edge's own wavevector, the next band lies 0.21 eV higher. Among the states within 0.1 eV of the edge, that vertical distance falls to about 0.13 eV.", "Holes, whose edge lies at the zone-boundary point k = (0.5, 0.5, 0.5): 0.28 mₑ along a, 0.37 along c and 3500 along b, with a harmonic mean of 0.48. Their density-of-states mass, with all bands and valleys, is 1.12 mₑ. At the edge's own wavevector, the next band lies 0.16 eV lower. Among the states within 0.1 eV of the edge, that vertical distance is no smaller.", "A mass over 50 mₑ is only rough, and the interpolation's noise can make it far too light.", "Each run chooses its own uniform k-mesh, which here has 144 points, so part of any difference from another run may be the mesh's."], "run_times": {"this_calculation": ["BoltzTraP2, band interpolation and Boltzmann transport (12 atoms, 4 bands, 654 irreducible k-points): 11 s on 4 vCPUs (AMD EPYC)."]}}], "notes_on_the_results": {"notes": ["Holes, whose edge lies at the zone-boundary point k = (0.5, 0.5, 0.5): 0.28 mₑ along a, 0.37 along c and 3500 along b, with a harmonic mean of 0.48. Their density-of-states mass, with all bands and valleys, is 1.11 mₑ. At the edge's own wavevector, the next band lies 0.16 eV lower. Among the states within 0.1 eV of the edge, that vertical distance is no smaller."]}, "run_times": {"this_property": ["Our DFT code, r²SCAN+rVV10 single point with band energies, 6 runs (12 atoms, 25 k-points): from 5 s (bands at 34 k-points) to 30 s (bands at 320 k-points) on 16 vCPUs, summing to 1.9 min.", "BoltzTraP2, band interpolation and Boltzmann transport (12 atoms, 4 bands, 654 irreducible k-points): 11 s on 4 vCPUs (AMD EPYC).", "Together these used 31 vCPU-minutes."]}}